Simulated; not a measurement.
{"formula": "Ba4AgAuO6", "space_group": "Cmcm", "property": "point defect", "of": {"defect": "N on O's site", "site": ["O", "8e", 0.1538, 0, 0]}, "method": {"name": "DD-RSH-CAM supercell at one k-point, with the atoms held where r²SCAN left them after a search in PBEsol, and corrected for its size", "program": "VASP 6.6.1, with our DFT code for the band gap and the permittivities, and pydefect 0.10.1 for the correction", "known_error": "Four deep acceptors' levels were 0.4 to 1.2 eV deeper than measured."}, "notes": ["Each charge's spin was chosen at a k-point that splits degenerate levels, and in PBEsol unless another came close there, so a higher one may be the true one. Only the nearest neighbours are listed, so longer bonds may be left out.", "The remaining notes are on the crystal's structure and ground state.", "r²SCAN puts Cu's and Ag's filled d levels too high, so such a compound's gap is typically 0.8 to 1.5 eV too narrow, and can close."], "caution": "Some of these results are doubtful; see the notes after them.", "values": {"host_band_gap_eV": 3.94, "stable_charges": [2, 1, 0, -1], "transition_levels": [{"charges": "+2/+1", "above_valence_band_eV": 0.25, "below_conduction_band_eV": 3.69}, {"charges": "+1/0", "above_valence_band_eV": 1.55, "below_conduction_band_eV": 2.39}, {"charges": "0/-1", "above_valence_band_eV": 2.11, "below_conduction_band_eV": 1.84}]}, "structure": {"cell": {"a": 13.258, "b": 5.807, "c": 11.431}, "sites": [["Ag", "4c", 0, 0.4052, 0.25], ["Ba", "8e", 0.3536, 0, 0], ["Ba", "8g", 0.1457, 0.9338, 0.25], ["Au", "4a", 0, 0, 0], ["O", "8e", 0.1538, 0, 0], ["O", "8f", 0, 0.27, 0.6089], ["O", "8g", 0.1598, 0.4022, 0.25]], "relaxed_in": "r²SCAN", "starting_structure": "a measured one from the Crystallography Open Database"}, "ground_state": {"method": "r²SCAN", "program": "our DFT code", "energy_above_hull_meV_per_atom": 0, "magnetic_order": "none"}, "notes_on_the_results": {"notes": ["Charges from +3 to −1 were calculated, in a supercell of 72 atoms whose images lie 10.9 Å apart. There, at one mean-value k-point, away from Γ, VASP relaxed 21 defect structures with PBEsol, and then, with r²SCAN, the best at each charge that the defect held. A relaxation stops, often at its first step in the second functional, once it is predicted to gain under 4 meV more in the first or 8 meV in the second, and that gain is counted. One that runs out of steps may have up to 50 meV left. The size correction (after Kumagai and Oba) uses a static permittivity of 12 to 20 by axis. Of three sites it is on the one that is lowest at a charge of −1, by 0.19 and 0.49 eV in PBEsol. Its other charges were started only there, and on another site its levels may differ.", "VASP then ran DD-RSH-CAM on five of the defect's structures and on the perfect cell, with the atoms held. Those are the states that were stable in r²SCAN or might become so, and the hybrid hasn't tested any other charge. The valence-band top is the perfect cell's highest level, moved by r²SCAN's step from its k-point to the true top, and the gap of 3.9 eV is DD-RSH-CAM's by our DFT code. These values leave out spin–orbit coupling, which hardly changes the ground state's gap. DD-RSH-CAM's share of exact exchange falls from 100% at short range to 20% at long range, which is the inverse of the crystal's electronic permittivity, and is half way between at 0.4 Å. Where a band edge is made of d levels whose shell isn't full, DD-RSH-CAM's gap can be far too wide: by 1 to 3 eV in the monoxides from MnO to NiO (Liu et al., 2020, J. Phys.: Condens. Matter 32, 015502). In our tests it is 0.7 eV too wide in TiO₂, whose shell is empty, and in LiCoO₂, whose cobalt has no moment, it is 6.5 eV where HSE06 gives 4.2.", "As the Fermi level rises through the gap, the defect's charge goes from +2 to +1, then 0, then −1. (+2/+1) lies 0.25 eV above the valence-band top and 3.69 eV below the conduction-band bottom. (+1/0) lies 1.55 eV above the valence-band top and 2.39 eV below the conduction-band bottom. (0/−1) lies 2.11 eV above the valence-band top and 1.84 eV below the conduction-band bottom.", "Counting from the valence-band top, the study from r²SCAN's energies, in HSE06's gap of 3.1 eV, has (+2/+1) at 0.38 eV; (+1/0) at 0.54 eV; (0/−1) at 1.47 eV. That puts (+2/+1) 2.68 eV, (+1/0) 2.52 eV and (0/−1) 1.59 eV below HSE06's conduction-band bottom.", "At a charge of −1, it has 1 Au at 2.04 Å and 5 Ba at 2.58 to 2.87 Å, where O had 1 Au at 2.04 Å and 5 Ba at 2.65 to 2.91 Å. At a charge of 0, with one unpaired electron and 86% of the atoms' spin on one N, it has 1 Au at 1.98 Å and 5 Ba at 2.76 to 2.95 Å, where O had 1 Au at 2.04 Å and 5 Ba at 2.65 to 2.91 Å. At a charge of +1, with two unpaired electrons and 75% of the atoms' spin on two O and one N, it has 1 O at 1.33 Å, 1 Au at 1.99 Å and 2 Ba at 2.86 Å, where O had 1 Au at 2.04 Å and 5 Ba at 2.65 to 2.91 Å (of which 3 Ba are now 2.96 to 3.26 Å away), and one O atom has moved 2.8 Å towards the defect's site. At a charge of +2, with one unpaired electron and 57% of the atoms' spin on one N and one O, it has 1 O at 1.32 Å, 1 Au at 1.99 Å and 2 Ba at 2.83 Å, where O had 1 Au at 2.04 Å and 5 Ba at 2.65 to 2.91 Å (of which 3 Ba are now 2.96 to 3.36 Å away), and lies 0.3 Å off the site, and one O atom has moved 2.7 Å towards the defect's site.", "At a charge of +3, DD-RSH-CAM leaves a force of 3.2 eV/Å, net of any in the perfect cell, on an atom of a localised state that misses being stable by 0.43 eV, so that state might gain up to some tenths of an eV by relaxing.", "That near the valence-band top, and at so high a charge, (+2/+1) may not lie in the gap at all, given the error of the correction for the cell's size."]}, "run_times": {"this_property": ["Our DFT code, r²SCAN DFPT permittivity and Born charges with their ground state (24 atoms, 40 k-points, further k-points of its own for the field's response): 96 s on 16 vCPUs (Intel Xeon).", "Our DFT code, RPA@r²SCAN dielectric matrix at one q-point with its ground state (24 atoms, 3 k-points, 1,836 empty bands, 150 eV screening cutoff): 40 s on 16 vCPUs (AMD EPYC).", "Our DFT code, DD-RSH-CAM single point (24 atoms, 24 k-points): 2.8 min on 16 vCPUs (Intel Xeon).", "Our DFT code, DD-RSH-CAM's screened stand-in single point with band energies (24 atoms, 24 k-points, bands at 5 k-points): 4.8 min on 16 vCPUs (AMD EPYC).", "Our DFT code, r²SCAN single point (24 atoms, 24 k-points): 23 s on 4 vCPUs (AMD EPYC).", "Our DFT code, HSE06 single point with band energies (24 atoms, 24 k-points, bands at 5 k-points): 4.9 min on 16 vCPUs (AMD EPYC).", "Our DFT code, r²SCAN single point with band energies (24 atoms, 75 k-points, bands at 4 k-points): 11 s on 16 vCPUs (AMD EPYC).", "Our DFT code, r²SCAN DFPT Γ-point phonons, permittivity and Born charges with their ground state (24 atoms, 40 k-points, further k-points of its own for the field's response): 8.4 min on 16 vCPUs (Intel Xeon).", "pydefect, finite-size charge corrections, 26 runs: 2 to 4 s each on 4 vCPUs (AMD EPYC), summing to 71 s.", "Its runs, timed or not, include those on the perfect crystal, and the semilocal search for the defect's structures."]}}